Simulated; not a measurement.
{"material": "amorphous Zr₁O₁.₄₅N₀.₃₆ on monolayer WSe₂", "family": "amorphous insulators on monolayer channels", "design": {"channel": "WSe2", "host": "Zr", "guest": "Zr", "share": 0.5, "nitrogen": 0.2}, "what": "one periodic stack of amorphous Zr₁O₁.₄₅N₀.₃₆ and monolayer WSe₂, with two interfaces", "formula": "W12Zr42H8N16O64Se24", "method": "A stack is periodic, with one perfect trigonal prismatic sheet of 12 formula units between the two faces of a film of the insulator. The film was melted and quenched alone by the learned potential PET-MAD, with every mass set to 25 u, and four hydrogens on each face, which extra anions balance (two H₂O in an oxide). Restraints kept it within 21 Å, the anions apart, and each hydrogen on an anion near its face. That potential, with D3's dispersion, laid the sheet on the film and set the stack's height. Then r²SCAN+rVV10 relaxed its atoms for up to about eight steps at Γ, and r²SCAN at one other k-point lined up the sheet and the film's middle by the potentials at their atoms. The insulator's edges are medians over 6 cells of the glass alone, which PET-MAD quenched and r²SCAN relaxed. They are from PBE0 with 1/ε∞ of exact exchange, in one snapshot of PET-MAD's zero-point and 300 K vibrations. The sheet is cut from the 2H crystal, as r²SCAN+rVV10 relaxes that. Its edges are the free sheet's in HSE06, each moved as spin–orbit coupling moves r²SCAN's. The code is our DFT code, but for the crystal, the spin–orbit shifts and the glass's ε∞, which are VASP's.", "check_against_measurements": {"summary": "This method failed its check, against 20 barriers for holes by photoemission on MoS₂ and WS₂ of one or more layers. A change of insulator was 1.31 eV off (root mean square), where 0.5 was allowed and predicting no change gives 1.28. The values were 1.0 eV off, and the worst, one each of TiO₂ and ZnO, 2.5 eV. Three changes of channel on silica were 0.95 eV off, against 0.57. Six conduction edges by internal photoemission were from 0.4 eV too low to 1.4 eV too high. These figures are from before hydrogen was tethered to the anions in the melt. The channel's gap, which the barrier for electrons subtracts, is unchecked, as are the density, the permittivity and the bonds.", "properties": {}}, "caveats": ["The barriers rest on the dipoles of the film's faces, which the potential and the assumed amount of hydrogen set, and the standard errors leave that out. The potential feels no long-range field, and nothing keeps a film unpolarised. So a stack's barriers are for the film's middle, between faces whose own can differ by 2 eV. An insulator that is grown on a sheet may meet it quite differently, and its screening of the sheet's gap isn't included.", "A stack has a gap if r²SCAN gives it over 0.3 eV at its one k-point. The others are averaged in, and the mean is unsound if they are the majority.", "By our own rule, a cell is partly crystallised if its cations' strongest Bragg peak is over half a perfect crystal's. Glassy ones have 0.15 to 0.4 of it, and some lie between.", "The hybrid's gaps of these glasses can miss those of real films by about 2 eV either way. Silica's is 9.9 eV against a measured 8.9 (Afanas'ev and Stesmans, 2000).", "The quick quench leaves defects in some films, such as molecules of water, or silicon with under four anions."], "this_stack": {"electron_barrier_ev": 1.71, "hole_barrier_ev": 0.666, "r2scan_gap_at_one_k_point_ev": 1.899}, "mean_of_all_stacks": {"electron_barrier_ev": 0.966, "hole_barrier_ev": 1.41, "percent_with_a_gap": 100.0}, "partly_crystallised": false, "strongest_bragg_peak_of_the_cations": 0.267, "closest_pair_across_without_hydrogen": {"atoms": "Se–Zr", "angstrom": 2.9}, "hydrogens_on_no_anion": 0, "oxygens_with_two_or_more_hydrogens": 1, "quench_ps": 14.4, "structure_from_learned_potential": {"lattice_angstrom": [[11.424, 0.0, 0.0], [-5.712, 9.894, 0.0], [0.0, 0.0, 23.787]], "sites_fractional": [["W", 0.1516, 0.643, 0.0649], ["Se", 0.8213, 0.3108, 0.9951], ["Se", 0.8205, 0.313, 0.1356], ["W", 0.3208, 0.9794, 0.0654], ["Se", 0.9872, 0.6457, 0.9946], ["Se", 0.9836, 0.6434, 0.1341], ["W", 0.1557, 0.1456, 0.0665], ["Se", 0.8209, 0.8132, 0.995], ["Se", 0.8179, 0.8093, 0.1343], ["W", 0.3207, 0.4782, 0.0654], ["Se", 0.9886, 0.1461, 0.998], ["Se", 0.9866, 0.1444, 0.1359], ["W", 0.4891, 0.8119, 0.0652], ["Se", 0.1537, 0.4777, 0.9954], ["Se", 0.1548, 0.4792, 0.1356], ["W", 0.4871, 0.3122, 0.065], ["Se", 0.1546, 0.9793, 0.9957], ["Se", 0.1537, 0.9771, 0.1354], ["W", 0.6532, 0.6447, 0.064], ["Se", 0.3199, 0.311, 0.9955], ["Se", 0.3222, 0.3129, 0.136], ["W", 0.8194, 0.978, 0.0661], ["Se", 0.4863, 0.6449, 0.9948], ["Se", 0.4884, 0.645, 0.135], ["W", 0.6543, 0.1461, 0.0657], ["Se", 0.3208, 0.8116, 0.9956], ["Se", 0.3203, 0.8098, 0.1334], ["W", 0.8203, 0.4777, 0.064], ["Se", 0.4876, 0.1451, 0.9955], ["Se", 0.4868, 0.1461, 0.135], ["W", 0.9866, 0.8117, 0.0651], ["Se", 0.6535, 0.4777, 0.9941], ["Se", 0.6553, 0.4794, 0.1335], ["W", 0.9874, 0.3131, 0.0662], ["Se", 0.655, 0.9802, 0.996], ["Se", 0.6537, 0.9791, 0.1358], ["O", 0.7549, 0.7234, 0.3248], ["O", 0.941, 0.55, 0.8109], ["O", 0.8911, 0.5152, 0.4076], ["Zr", 0.1329, 0.27, 0.6803], ["O", 0.7593, 0.3147, 0.75], ["Zr", 0.2799, 0.1073, 0.5368], ["Zr", 0.8427, 0.6643, 0.2667], ["N", 0.9135, 0.1293, 0.4877], ["Zr", 0.1754, 0.3764, 0.3173], ["Zr", 0.477, 0.9687, 0.6177], ["O", 0.5784, 0.7248, 0.3832], ["O", 0.7773, 0.9695, 0.2748], ["O", 0.6681, 0.989, 0.6065], ["Zr", 0.2815, 0.7249, 0.2518], ["N", 0.7713, 0.994, 0.7657], ["Zr", 0.8377, 0.6868, 0.4053], ["Zr", 0.9605, 0.5458, 0.4879], ["Zr", 0.9872, 0.9371, 0.6253], ["O", 0.2561, 0.0284, 0.3448], ["O", 0.4416, 0.741, 0.2831], ["Zr", 0.446, 0.2535, 0.6516], ["O", 0.2895, 0.7928, 0.6515], ["O", 0.0941, 0.9474, 0.5577], ["Zr", 0.7216, 0.649, 0.6686], ["O", 0.1655, 0.4553, 0.7211], ["N", 0.5155, 0.2066, 0.3709], ["O", 0.7989, 0.8638, 0.6695], ["Zr", 0.9159, 0.2599, 0.4212], ["O", 0.5502, 0.0519, 0.8139], ["O", 0.1637, 0.0366, 0.444], ["O", 0.8485, 0.2583, 0.5747], ["Zr", 0.528, 0.537, 0.3423], ["O", 0.3943, 0.9388, 0.4047], ["Zr", 0.5866, 0.1558, 0.743], ["Zr", 0.0456, 0.5835, 0.3407], ["N", 0.4219, 0.2193, 0.4724], ["O", 0.0757, 0.434, 0.3774], ["Zr", 0.3016, 0.6583, 0.7094], ["O", 0.1055, 0.9077, 0.8034], ["O", 0.6631, 0.4999, 0.3846], ["Zr", 0.8219, 0.1589, 0.29], ["Zr", 0.5147, 0.428, 0.4957], ["Zr", 0.1936, 0.0412, 0.7405], ["N", 0.6309, 0.4895, 0.274], ["O", 0.3364, 0.5484, 0.3612], ["Zr", 0.5153, 0.1106, 0.4531], ["Zr", 0.4717, 0.0436, 0.3199], ["Zr", 0.9914, 0.73, 0.7681], ["O", 0.1503, 0.1849, 0.5277], ["O", 0.401, 0.1497, 0.7325], ["O", 0.1588, 0.5325, 0.2773], ["N", 0.3693, 0.6856, 0.4575], ["O", 0.8171, 0.2862, 0.3513], ["Zr", 0.782, 0.0305, 0.6787], ["O", 0.119, 0.1623, 0.7627], ["Zr", 0.7702, 0.3734, 0.6107], ["Zr", 0.7261, 0.0712, 0.5265], ["O", 0.1441, 0.6899, 0.4425], ["Zr", 0.5812, 0.9016, 0.7981], ["O", 0.103, 0.6524, 0.7304], ["N", 0.9492, 0.7362, 0.4785], ["O", 0.2454, 0.7537, 0.3379], ["O", 0.3364, 0.9389, 0.2549], ["O", 0.4238, 0.3171, 0.5739], ["Zr", 0.9683, 0.4258, 0.7439], ["Zr", 0.8034, 0.6784, 0.5406], ["O", 0.3599, 0.0658, 0.609], ["O", 0.297, 0.9388, 0.4988], ["O", 0.0834, 0.7119, 0.2524], ["O", 0.1686, 0.277, 0.3962], ["Zr", 0.036, 0.2784, 0.548], ["O", 0.6319, 0.4367, 0.6561], ["N", 0.3838, 0.4972, 0.5177], ["O", 0.4307, 0.6345, 0.6629], ["Zr", 0.3947, 0.4889, 0.6077], ["O", 0.6003, 0.1952, 0.6503], ["N", 0.777, 0.4773, 0.5358], ["Zr", 0.424, 0.7662, 0.3739], ["Zr", 0.1762, 0.8736, 0.4138], ["O", 0.7249, 0.1972, 0.4571], ["N", 0.8891, 0.7061, 0.6229], ["O", 0.6078, 0.6234, 0.5878], ["O", 0.172, 0.1072, 0.6623], ["O", 0.4095, 0.7385, 0.7758], ["Zr", 0.5362, 0.7249, 0.5065], ["Zr", 0.7452, 0.9001, 0.3536], ["O", 0.6418, 0.8518, 0.871], ["O", 0.0746, 0.8613, 0.6945], ["N", 0.9351, 0.4822, 0.6573], ["O", 0.9664, 0.1138, 0.6275], ["O", 0.9388, 0.225, 0.7127], ["N", 0.3477, 0.3401, 0.3117], ["O", 0.1819, 0.3883, 0.6101], ["O", 0.8678, 0.8848, 0.4158], ["Zr", 0.9452, 0.1483, 0.7968], ["Zr", 0.9808, 0.9897, 0.4867], ["Zr", 0.0607, 0.6809, 0.6408], ["N", 0.9676, 0.8726, 0.246], ["Zr", 0.2608, 0.4708, 0.4443], ["Zr", 0.2736, 0.756, 0.5132], ["O", 0.4374, 0.7966, 0.5612], ["O", 0.6577, 0.6356, 0.4778], ["O", 0.9695, 0.321, 0.8156], ["Zr", 0.3173, 0.2141, 0.3924], ["O", 0.8482, 0.8838, 0.5501], ["O", 0.4256, 0.4227, 0.419], ["O", 0.5683, 0.9843, 0.7036], ["N", 0.0156, 0.7664, 0.3534], ["O", 0.5898, 0.9612, 0.3484], ["O", 0.8745, 0.1052, 0.3671], ["O", 0.6391, 0.9087, 0.4752], ["O", 0.0144, 0.2575, 0.2693], ["O", 0.8744, 0.5137, 0.2936], ["O", 0.8064, 0.6715, 0.745], ["O", 0.1014, 0.6503, 0.5588], ["O", 0.352, 0.3602, 0.677], ["Zr", 0.1366, 0.8936, 0.2822], ["O", 0.5481, 0.0759, 0.5382], ["O", 0.8917, 0.0295, 0.8749], ["Zr", 0.6938, 0.3623, 0.334], ["N", 0.6424, 0.1898, 0.2706], ["N", 0.0644, 0.4163, 0.487], ["H", 0.6148, 0.1938, 0.2302], ["H", 0.3722, 0.3059, 0.2766], ["H", 0.5779, 0.4343, 0.24], ["H", 0.92, 0.9285, 0.2483], ["H", 0.793, 0.9517, 0.8777], ["H", 0.8609, 0.4897, 0.8316], ["H", 0.9243, 0.0644, 0.9126], ["H", 0.5906, 0.7895, 0.9005]]}, "structure_after_r2scan": {"lattice_angstrom": [[11.424, 0.0, 0.0], [-5.712, 9.894, 0.0], [0.0, 0.0, 23.787]], "sites_fractional": [["W", 0.1282, 0.6093, 0.0641], ["Se", 0.7979, 0.2774, 0.9942], ["Se", 0.7977, 0.2795, 0.1349], ["W", 0.2977, 0.9469, 0.064], ["Se", 0.9638, 0.6125, 0.9937], ["Se", 0.9607, 0.6098, 0.1344], ["W", 0.1315, 0.111, 0.0658], ["Se", 0.7978, 0.7797, 0.9944], ["Se", 0.795, 0.7753, 0.1347], ["W", 0.2965, 0.4457, 0.0645], ["Se", 0.9648, 0.1121, 0.9972], ["Se", 0.9639, 0.1115, 0.136], ["W", 0.4667, 0.7788, 0.0642], ["Se", 0.1294, 0.4443, 0.9939], ["Se", 0.1308, 0.4454, 0.1356], ["W", 0.4637, 0.2781, 0.0637], ["Se", 0.1305, 0.9457, 0.9942], ["Se", 0.1318, 0.9442, 0.1353], ["W", 0.6296, 0.611, 0.0635], ["Se", 0.2956, 0.2777, 0.9945], ["Se", 0.2986, 0.2799, 0.135], ["W", 0.7959, 0.9444, 0.0657], ["Se", 0.4632, 0.6116, 0.9936], ["Se", 0.4646, 0.6114, 0.1348], ["W", 0.6305, 0.1116, 0.0649], ["Se", 0.2975, 0.7781, 0.9946], ["Se", 0.2976, 0.7776, 0.1324], ["W", 0.7969, 0.4448, 0.0634], ["Se", 0.4646, 0.1116, 0.9936], ["Se", 0.4635, 0.1127, 0.1345], ["W", 0.9643, 0.7788, 0.0648], ["Se", 0.63, 0.4444, 0.9932], ["Se", 0.6305, 0.4445, 0.1332], ["W", 0.9648, 0.2798, 0.0654], ["Se", 0.6319, 0.9466, 0.9946], ["Se", 0.6301, 0.9454, 0.136], ["O", 0.7422, 0.7278, 0.3311], ["O", 0.9586, 0.5657, 0.8106], ["O", 0.8974, 0.5217, 0.4116], ["Zr", 0.1513, 0.2886, 0.6802], ["O", 0.7766, 0.3286, 0.7491], ["Zr", 0.2896, 0.1195, 0.5381], ["Zr", 0.837, 0.6731, 0.274], ["N", 0.9208, 0.1413, 0.4889], ["Zr", 0.1743, 0.3783, 0.3169], ["Zr", 0.489, 0.9839, 0.6182], ["O", 0.5714, 0.7294, 0.3939], ["O", 0.7735, 0.9707, 0.2816], ["O", 0.6779, 0.0015, 0.6074], ["Zr", 0.2712, 0.7255, 0.2523], ["N", 0.7829, 0.0176, 0.7651], ["Zr", 0.834, 0.6906, 0.4092], ["Zr", 0.9708, 0.5564, 0.4907], ["Zr", 0.0014, 0.9529, 0.6276], ["O", 0.2502, 0.0302, 0.3438], ["O", 0.4362, 0.7495, 0.2836], ["Zr", 0.4614, 0.2712, 0.6517], ["O", 0.3038, 0.8086, 0.6481], ["O", 0.1033, 0.9608, 0.5591], ["Zr", 0.7372, 0.6624, 0.6712], ["O", 0.1827, 0.4718, 0.7219], ["N", 0.5123, 0.2062, 0.3704], ["O", 0.8109, 0.879, 0.6708], ["Zr", 0.9161, 0.2721, 0.4233], ["O", 0.5617, 0.0676, 0.8145], ["O", 0.169, 0.0452, 0.4442], ["O", 0.8566, 0.2679, 0.5761], ["Zr", 0.5251, 0.5421, 0.3446], ["O", 0.3853, 0.9387, 0.4036], ["Zr", 0.6014, 0.1712, 0.743], ["Zr", 0.0354, 0.579, 0.3402], ["N", 0.4287, 0.2256, 0.4719], ["O", 0.0793, 0.4399, 0.3773], ["Zr", 0.3151, 0.6738, 0.7085], ["O", 0.1278, 0.9262, 0.8042], ["O", 0.6644, 0.5011, 0.3854], ["Zr", 0.8198, 0.1613, 0.2924], ["Zr", 0.5248, 0.4347, 0.4943], ["Zr", 0.2116, 0.0597, 0.7413], ["N", 0.6266, 0.4983, 0.2747], ["O", 0.3384, 0.552, 0.3596], ["Zr", 0.5148, 0.1091, 0.4537], ["Zr", 0.4642, 0.0438, 0.3196], ["Zr", 0.0106, 0.7485, 0.7694], ["O", 0.1615, 0.1992, 0.527], ["O", 0.4182, 0.1704, 0.7329], ["O", 0.153, 0.5323, 0.2756], ["N", 0.3612, 0.6879, 0.4547], ["O", 0.8204, 0.2999, 0.3505], ["Zr", 0.7958, 0.0464, 0.6781], ["O", 0.1368, 0.1807, 0.7631], ["Zr", 0.7834, 0.3856, 0.613], ["Zr", 0.7327, 0.0789, 0.5267], ["O", 0.1485, 0.7019, 0.446], ["Zr", 0.5917, 0.9178, 0.7969], ["O", 0.1203, 0.6702, 0.7301], ["N", 0.9591, 0.7523, 0.4787], ["O", 0.2333, 0.7498, 0.3381], ["O", 0.3274, 0.9386, 0.254], ["O", 0.4395, 0.333, 0.573], ["Zr", 0.9849, 0.4417, 0.7445], ["Zr", 0.8141, 0.6926, 0.5434], ["O", 0.3728, 0.0824, 0.61], ["O", 0.3077, 0.9523, 0.5001], ["O", 0.0773, 0.7168, 0.2508], ["O", 0.1704, 0.2822, 0.396], ["Zr", 0.0435, 0.2886, 0.5495], ["O", 0.6497, 0.4477, 0.6599], ["N", 0.401, 0.5139, 0.5154], ["O", 0.4419, 0.6529, 0.6601], ["Zr", 0.4118, 0.5094, 0.6053], ["O", 0.6116, 0.2048, 0.6504], ["N", 0.7906, 0.4923, 0.5391], ["Zr", 0.4143, 0.7692, 0.3724], ["Zr", 0.1666, 0.8737, 0.4147], ["O", 0.7277, 0.2079, 0.4586], ["N", 0.9046, 0.7241, 0.6253], ["O", 0.6261, 0.6284, 0.5922], ["O", 0.1884, 0.1245, 0.6627], ["O", 0.4234, 0.7502, 0.7752], ["Zr", 0.5415, 0.7351, 0.4919], ["Zr", 0.7399, 0.9088, 0.3621], ["O", 0.6546, 0.8607, 0.8681], ["O", 0.0901, 0.8792, 0.696], ["N", 0.953, 0.4966, 0.6579], ["O", 0.9806, 0.129, 0.628], ["O", 0.9579, 0.2429, 0.7131], ["N", 0.3482, 0.3449, 0.3115], ["O", 0.1953, 0.4027, 0.6094], ["O", 0.8697, 0.8929, 0.4188], ["Zr", 0.9621, 0.1659, 0.7961], ["Zr", 0.989, 0.0014, 0.488], ["Zr", 0.074, 0.6953, 0.6413], ["N", 0.9575, 0.8744, 0.2451], ["Zr", 0.2622, 0.4735, 0.4442], ["Zr", 0.2844, 0.7691, 0.5148], ["O", 0.456, 0.8071, 0.5546], ["O", 0.6713, 0.6437, 0.4781], ["O", 0.9856, 0.3364, 0.8173], ["Zr", 0.3174, 0.2168, 0.3926], ["O", 0.8568, 0.8968, 0.5516], ["O", 0.4269, 0.4253, 0.4187], ["O", 0.5753, 0.9953, 0.7049], ["N", 0.0053, 0.7662, 0.3518], ["O", 0.5833, 0.9653, 0.3512], ["O", 0.8697, 0.1136, 0.3709], ["O", 0.6477, 0.9293, 0.4684], ["O", 0.0114, 0.2565, 0.27], ["O", 0.8679, 0.5168, 0.293], ["O", 0.8246, 0.6888, 0.7475], ["O", 0.1126, 0.6637, 0.56], ["O", 0.3701, 0.3807, 0.6755], ["Zr", 0.1301, 0.898, 0.2816], ["O", 0.556, 0.0855, 0.539], ["O", 0.9094, 0.0241, 0.8679], ["Zr", 0.6859, 0.3611, 0.3322], ["N", 0.6385, 0.1885, 0.2706], ["N", 0.0704, 0.4256, 0.4875], ["H", 0.6097, 0.1884, 0.23], ["H", 0.3714, 0.3107, 0.2761], ["H", 0.5703, 0.4455, 0.2409], ["H", 0.9046, 0.9253, 0.249], ["H", 0.8091, 0.9508, 0.8704], ["H", 0.8786, 0.5075, 0.8319], ["H", 0.9443, 0.0466, 0.906], ["H", 0.6127, 0.7741, 0.886]]}, "definitions": "The barrier for holes is the channel's valence edge less the insulator's, and that for electrons is the insulator's conduction edge less the channel's. By our own rule, the glass's valence edge passes over one filled level for every 20 anions, which in oxides usually puts it 0.2 to 0.7 eV under the highest, and with nitrogen can put it further. Its conduction edge passes over up to as many empty levels that are spread over fewer than ten atoms.", "run_times": ["r²SCAN and HSE06 on the channel in our DFT code, 2 runs (3 to 12 atoms): 24 to 45 s each on 16 vCPUs (AMD EPYC, Intel Xeon).", "melt, quench and vibrations of the glass with PET-MAD, 6 runs (101 atoms): 2,112 to 2,162 s each on 4 vCPUs (AMD EPYC).", "r²SCAN relaxation of the glass in our DFT code, 6 runs (101 atoms): 88 to 740 s each on 16 vCPUs (AMD EPYC).", "levels of the glass in our DFT code, once with HSE06 and twice with dielectric-dependent PBE0, 6 runs (101 atoms): 194 to 850 s each on 16 vCPUs (AMD EPYC, Intel Xeon).", "melt and quench of the film with PET-MAD, 16 runs (130 atoms): 825 to 1,561 s each on 4 vCPUs (Intel Xeon).", "relaxation of the sheet on the film with PET-MAD and D3, 16 runs (166 atoms): 211 to 730 s each on 4 vCPUs (AMD EPYC, Intel Xeon).", "r²SCAN+rVV10 relaxation of the stack in our DFT code, 16 runs (166 atoms): 84 to 163 s each on 16 vCPUs (AMD EPYC)."]}